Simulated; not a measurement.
{"fragment": "Ni(Me-amd)", "formula": "NiC4H9N2", "covered_by": "Cl*, 6 in the cell, or 5.2 a nm²", "abbreviations": {"Me-amd": "N,N'-dimethylacetamidinate, C4H9N2"}, "face": "NiSi₂(111)", "about": "Part of a network of reactions for the thermal atomic layer deposition of NiSi2 on itself. The slab was cut from the crystal at rev-vdW-DF2's lattice (a = 5.437 Å), and is 10.9 Å thick, with its lowest 50% of atoms held and Si outermost. In rev-vdW-DF2 it had the lowest surface energy of 18 endings of 9 low-index faces that aren't polar, each in its smallest cell, at chemical potentials midway between those of the film's equilibria with its two neighbouring solids. In rev-vdW-DF2's tests of this slab with Cl, CO and an adatom, a finer k-mesh than the energies' moved an energy of adsorption by up to 0.02 eV (2.5%), a wider cell (where the site was the same) by 0.009 eV (1.1%), and more held layers by 0.01 eV (1.2%), where the percentages are of those energies' mean size.", "method": "Plane-wave PAW DFT in our DFT code. rev-vdW-DF2 made the structures and vibrations, from starts that learned potentials proposed, and r²SCAN+rVV10, optB88-vdW and RPBE are single points on those structures. optB88-vdW is close kin to rev-vdW-DF2, so their agreement shows little. RPBE has no dispersion, so it binds large fragments too weakly, to the slab and to each other. A star marks what is adsorbed. Energies are electronic, with no zero-point energy unless they say so. PET-MAD ran with D3 dispersion. The slab is Ni36Si72, with its lowest 54 atoms held, in a cell of 1.15 nm² by 30 Å, with a dipole correction. Its k-mesh is 2×2 shifted for structures and 3×3 shifted for energies, which are extrapolated from a Gaussian smearing of 0.2 eV. Each energy had a search for lower electronic states. rev-vdW-DF2's also tested for a magnet, and the other methods have spin only where it found one. In a bond or a structure the slab's atoms are marked (s) and the layer's (l), and z is from the slab's highest atom under the layer alone. Atoms count as bonded within 1.22 times the sum of their covalent radii plus 0.1 Å, and hollows of different stacking aren't told apart. Wavenumbers are with the slab held still, so by the reduced mass the stretch of a bond to one of its atoms is too low, by up to about half where that atom is much the lighter. The layer is held still too, so the stretch of a heavy atom's bond to one of its light atoms can be several times too low. The layer's copies are spectators, and whatever the equation names is added to them. Every structure has that same count, which stay whole on the slab but are arranged anew, and its energy is taken against the layer alone, as its own search arranged it, which needn't be the lowest way. What is added can squeeze the spectators into the rest of a small cell, which can cost more than on a wide face at this coverage. Only a metal atom that is added, bare or in a complex, may bond to spectators, and not if one of its ligands is their like. Any other bond to one counts as another species, and so as another step. Whether such a layer would form, or last at a process's temperature, isn't tested here.", "the_layer_alone_in_rev-vdW-DF2": {"copies_by_their_bonds": {"Cl to 1 Si": 6}}, "known_errors": ["Against 9 binding energies of H, O and small molecules on Ru, Rh and Ir, derived from measurements, the mean absolute error was 0.33 eV (29% of the mean size) in rev-vdW-DF2, 0.49 (43%) in r²SCAN+rVV10, 0.33 (29%) in optB88-vdW and 0.29 (25%) in RPBE. In rev-vdW-DF2, all of them were too strong. RPBE's error is mostly that of NH₃ and two alkanes, which it binds too weakly or not at all. In rev-vdW-DF2, 7 differences between them of over 0.2 eV (0.61 on average) were 25% off, and 100% had the right sign. So rev-vdW-DF2 missed our pass mark (0.2 eV and 25%, with differences under 50% off and 85% right in sign). Trends between faces are barely tested. No measured case had a halogen, a precursor or a large ligand, or was on Mo or a compound.", "In all 26 whole reactions that were checked against tabulated enthalpies (of metal halides, carbonyls and RuO₄), all four methods put the way from the gaseous precursor to the film too far uphill, by a mean 1.6 to 1.9 eV a molecule (47% to 57% of the mean size). Their spread doesn't show this error, and how it's shared among the steps is unknown.", "That check is of clean faces. Among spectators only two values were checked, water's binding among O on Ru and CO's barrier to burning among O on Rh (with 0.44 of a layer, against the measured 0.5), and the mean absolute error was 0.18 eV (20% of the mean size) in rev-vdW-DF2, 0.33 (37%) in r²SCAN+rVV10, 0.18 (21%) in optB88-vdW and 0.27 (30%) in RPBE. These are too few for a pass.", "A lower arrangement may exist. A fragment that is no step's reactant has seldom had such a start.", "Of 161 random states and tops on covered faces, a search twice as long from another seed found one lower by over 0.1 eV for 29 (18%), by 1.12 eV at most, and only a higher one for 25. It found one for 1 of the 2 that had none.", "In 14 random cases with no spin in the narrower cells, VASP's r²SCAN+rVV10 gave the saddles' heights over their two ends within 0.008 eV of this program's on average (1.0% of their mean size), and 0.04 eV at worst."], "search": "The learned potential PET-MAD relaxed 65 starts, and then 32 changes to the lowest. Some were set aside, as it broke up (1 start). Another learned potential relaxed the lowest again. DFT relaxed 3 of the proposed structures.", "reaction": "Ni(solid) + 4 CH4(g) + 2 NH3(g) → Ni(Me-amd)* + 6.5 H2(g)", "its_energy_eV": {"covered": {"rev-vdW-DF2": 2.2, "r²SCAN+rVV10": 2.7, "optB88-vdW": 2.01, "RPBE": 4.32, "range": "2.31 eV, 82% of their mean size (0.69 eV without RPBE)", "signs": "agree"}, "clean": {"rev-vdW-DF2": 2.36, "r²SCAN+rVV10": 2.81, "optB88-vdW": 2.25, "RPBE": 4.01}}, "rise_from_the_clean_face_eV": {"rev-vdW-DF2": -0.16, "r²SCAN+rVV10": -0.1, "optB88-vdW": -0.24, "RPBE": 0.31, "range": "0.55 eV, 272% of their mean size (0.14 eV without RPBE)", "signs": "differ, but only by RPBE's"}, "in_rev-vdW-DF2": {"bonded": "Ni to 3 Ni and 4 Si; N to 1 Si", "bonded_on_the_clean_face": "Ni to 3 Ni and 4 Si; N to 1 Si", "bonds_to_the_slab_Å": {"Ni1–Si(s)": [2.21, 2.28, 2.31, 2.33], "Ni1–Ni(s)": [2.58, 2.58, 2.59], "N12–Si(s)": [1.81]}, "own_bonds_Å": {"Ni1–N6": 1.92, "C2–N6": 1.47, "N6–C7": 1.31, "C7–C8": 1.5, "C7–N12": 1.37, "N12–C13": 1.47}, "bader_charge_e": -0.69, "bader_charges_e": {"Ni1": -0.12, "C2": 0.32, "N6": -1.11, "C7": 1.02, "C8": 0.02, "N12": -1.41, "C13": 0.33}, "work_function_eV": {"the_layer_alone": 5.64, "with_it": 4.64}, "to_the_nearest_spectators_Å": ["H16–Cl(l) 2.73", "H4–Cl(l) 2.77", "Ni1–Cl(l) 3.49"], "structure_Å": "Ni1 0.00 0.00 0.48; C2 0.56 0.95 3.18; H3 1.61 1.00 3.49; H4 0.34 1.85 2.59; H5 -0.09 0.98 4.07; N6 0.30 -0.24 2.36; C7 0.42 -1.43 2.87; C8 0.75 -1.66 4.32; H9 -0.07 -2.19 4.82; H10 0.93 -0.72 4.85; H11 1.66 -2.28 4.41; N12 0.26 -2.54 2.08; C13 0.45 -3.85 2.70; H14 1.50 -3.99 3.02; H15 -0.22 -4.00 3.55; H16 0.22 -4.62 1.96; Si(s) -0.04 -0.02 -1.73; Ni(s) -1.95 -1.10 -0.79; Ni(s) -0.07 2.22 -0.83; Ni(s) 1.89 -1.13 -0.89; Si(s) -2.01 1.16 0.23; Si(s) 0.01 -2.30 0.30; Si(s) 1.91 1.13 -0.05; Cl(l) -2.28 -5.72 2.09; Cl(l) -0.14 4.53 2.09; Cl(l) -2.59 1.57 2.22"}, "run_times": ["a search for a fragment's layers with the learned potential PET-MAD (126 atoms): 3,204 s on 16 vCPUs (AMD EPYC).", "anneals by molecular dynamics, and relaxations with a learned potential, and not DFT (114 atoms): 96 s on one shared H100.", "relaxations with a learned potential, and not DFT, 2 runs (114 to 130 atoms): 1 to 2 s each on one shared H100.", "rev-vdW-DF2 relaxation of a slab in our DFT code, 7 runs (114 to 130 atoms): 76 to 467 s each on 16 vCPUs (AMD EPYC, Intel Xeon).", "rev-vdW-DF2 single point on a slab in our DFT code, with a search for lower electronic states, 4 runs (114 to 130 atoms): 23 to 552 s each on 16 vCPUs (AMD EPYC, Intel Xeon).", "a search for a fragment's poses with the learned potential PET-MAD (124 atoms): 2,072 s on 16 vCPUs (Intel Xeon).", "a search for a fragment's poses among spectators with the learned potential PET-MAD (130 atoms): 731 s on 16 vCPUs (AMD EPYC).", "r²SCAN+rVV10 single point on a slab in our DFT code, with a search for lower electronic states, 2 runs (114 to 130 atoms): 251 to 450 s each on 16 vCPUs (Intel Xeon).", "optB88-vdW single point on a slab in our DFT code, with a search for lower electronic states, 2 runs (114 to 130 atoms): 85 to 158 s each on 16 vCPUs (AMD EPYC, Intel Xeon).", "RPBE single point on a slab in our DFT code, with a search for lower electronic states, 2 runs (114 to 130 atoms): 47 to 52 s each on 16 vCPUs (AMD EPYC).", "rev-vdW-DF2 force constants of an adsorbate by finite differences in our DFT code, 3 runs (130 atoms): 568 to 1,972 s each on 16 vCPUs (AMD EPYC, Intel Xeon)."]}